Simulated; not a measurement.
{"film": "amorphous InGaZnO₄", "defect": "one added H", "method": "Plane-wave PAW DFT in VASP 6.6.1, with the potentials In_d, Ga_d_GW, Zn, O and H, at 450 eV, in a periodic amorphous cell of about 72 metal atoms, made self-consistent at the one k-point (¼, ¼, ¼). Each run begins with a rough one in PBEsol, which in a charged cell gives a BRMIX warning, as it starts from neutral atoms. Every run is a single point at a structure that r²SCAN relaxed in our DFT code, in a cell that a learned potential had quenched. A defect's structure is a minimum from a search about one site. It needn't be the lowest there, nor its charge the stable one. The cell has one defect for about 100 O, and a uniform background cancels any charge. Its O are matched to the perfect film's by the least movement, which also names any vacant site, and a distance from the defect is from the nearest of that site and its H. r²SCAN and LAK are meta-GGAs, and HSE06 is a screened hybrid. A quadrupole coupling, as NMR sees it, is C_Q = eQV_zz/h, where V_zz is the largest principal value in size of the electric field gradient at the nucleus, with the atoms at rest and no spin. η is that tensor's asymmetry, from 0 to 1, and near 1 the sign of C_Q means little. Q is 2.85783 for ²H, −25.58 for ¹⁷O, 772 for ¹¹⁵In, 107 for ⁷¹Ga and 122 for ⁶⁷Zn, in mb (Pyykkö, Mol. Phys. 116, 1328, 2018), the last good to 8%. The cores are frozen, so their polarisation is left out. The atoms described are any H, any hydroxyl's O, the nearest metal to any H on metal and, where electrons are trapped, the nearby metal or pair of metals whose spheres gain most s electrons in r²SCAN. Beside an H, those must also match the metals that hold the electrons in our DFT code. If that leaves no O or no metal, the most changed one is added, which is that within 4 Å whose 1s level the defect moves most, up or down. In, Ga and Zn count as bonded to O within 2.65, 2.35 and 2.5 Å, and to H within 2.45, 2.2 and 2.25, and H to O within 1.3.", "film's_making": "The film is modelled by 8 cubic, periodic and stoichiometric cells of 168 atoms, with no surface and no hydrogen of their own. A learned potential cooled each from a melt, at 10 K/ps from 1,900 to 700 K, at no pressure. r²SCAN relaxed the cells to zero pressure, though a cube keeps a shear stress of about 1 GPa, and aged them: it put a vacancy (neutral, and +2) or a proton at each O, or a hydride beside each metal atom, relaxed, undid that and relaxed again, and kept any form that was over 0.04 eV lower with no O–O or metal–metal bond. A wider search can still find lower ones. A sputtered or ALD film isn't made so, and its structure may differ.", "known_errors": "Against PySCF's r²SCAN with all electrons in 11 small molecules, the gradients at In, Ga and Zn were on average 10 to 12% too small with the usual potentials, and 2 to 4% with semicore ones, which free the next s and p shells. With either they were about 4% too small at O, and 3% too large at H. In four cells of amorphous InGaZnO₄, semicore potentials raised In's by 10%, Ga's by 9% and Zn's by 4%. No value here is corrected for that. In five defects' cells with the usual potentials, a cutoff of 600 eV or four k-points moved an element's in r²SCAN by under 1% on average. No larger cell was tried, and no second code has repeated a film.", "lab_check": "Against seven measured couplings of Zn, Ga and O in crystalline oxides and hydroxides, r²SCAN's median miss was 20%, which misses our bar of 15%, LAK's 20% and HSE06's 18%. r²SCAN's were 20 to 26% too small at three Ga, 43% at the one Zn, and up to 17% too large at three O. With semicore potentials, which we tried afterwards, its median miss was 18%. We found none at In or H, or in a film.", "series": "Quadrupole couplings: added H atoms in amorphous InGaZnO₄", "cell": {"name": "cell 3, site 99", "atoms_with_no_defect": "In24 Ga24 Zn24 O96", "side_Å": 12.92, "film's_density_g/cm³": 5.84}, "charge": "−1", "hydrogen_is": "H on metal", "atoms_within_4_Å_of_the_defect_or_described_below,_by_their_numbers_in_this_cell,_xyz_in_Å": "H 168: 0.00 0.00 0.00; Zn 54: -0.60 -0.22 -1.59; In 2: 0.69 -0.66 1.51; O 162: 0.60 1.43 -1.76; O 139: -2.25 -0.87 -0.56; O 76: -1.22 0.23 2.23; O 74: 2.56 -0.68 0.43; O 154: 0.95 -1.57 -1.96; O 120: 1.59 1.57 1.57; Zn 56: 1.01 2.57 -0.13; In 14: 2.30 0.03 -1.56; Ga 34: -2.67 -0.27 1.13; O 99: -0.48 -2.67 1.41; Zn 53: -1.65 -2.72 -0.15; O 136: -0.87 3.32 0.11; O 89: -1.54 -0.71 -3.26; In 20: -1.81 2.52 2.03; Zn 57: 1.72 -3.12 -1.08; O 90: -3.31 1.47 1.09; O 156: 3.24 1.77 -0.87; O 160: 1.42 -1.43 3.30; O 101: -3.03 1.79 -1.85", "about_this_form": ["This form came from a search for H on metal, which usually isn't the lowest at this charge: in r²SCAN a hydroxyl beside a metal–metal bond is often lower."], "nuclei": [{"nucleus": "²H of atom 168", "is": "an H on metal", "neighbours_(and_how_many_O_each_metal_has)": "Zn at 1.72 Å (4 O), In at 1.79 Å (5 O); nearest O at 2.35 and 2.48 Å", "C_Q_MHz": {"r²SCAN": 0.08, "LAK": 0.082, "HSE06": 0.083}, "η": {"r²SCAN": 0.02, "LAK": 0.03, "HSE06": 0.03}}, {"nucleus": "¹⁷O of atom 162", "is": "the most changed O within 4 Å", "neighbours_(and_how_many_O_each_metal_has)": "Ga at 1.86 Å (4 O), Zn at 2.03 Å (5 O), Zn at 2.05 Å (4 O), In at 2.21 Å (5 O)", "from_the_defect_Å": 2.35, "in_the_perfect_film": "Ga at 1.90 Å (4 O), Zn at 1.96 Å (4 O), Zn at 2.03 Å (5 O), In at 2.23 Å (5 O)", "moved_from_there_Å": 0.1, "in_the_perfect_film_in_r²SCAN": {"C_Q_MHz": 1.94, "η": 0.92}, "C_Q_MHz": {"r²SCAN": 1.25, "LAK": 1.15, "HSE06": 1.26}, "η": {"r²SCAN": 0.85, "LAK": 0.83, "HSE06": 0.98}}, {"nucleus": "⁶⁷Zn of atom 54", "is": "the nearest metal to an H on metal", "neighbours": "O at 1.97, 2.05, 2.05 and 2.09 Å; H at 1.72 Å; nearest metal In at 2.91 Å", "from_the_defect_Å": 1.72, "in_the_perfect_film": "O at 1.95, 1.96, 1.96 and 2.02 Å; nearest metal In at 2.97 Å", "moved_from_there_Å": 0.16, "in_the_perfect_film_in_r²SCAN": {"C_Q_MHz": -14.9, "η": 0.67}, "C_Q_MHz": {"r²SCAN": 20.4, "LAK": 21.2, "HSE06": 21.1}, "η": {"r²SCAN": 0.73, "LAK": 0.73, "HSE06": 0.75}}], "other_atoms_within_4_Å": {"columns": "the atom (and its neighbours), its distance from the defect in Å, C_Q in MHz in the perfect film in r²SCAN, the same here in r²SCAN, LAK and HSE06, and η here in r²SCAN", "rows": ["In 2 (5 O and 1 H, was 5 O) 1.79 -162 -342 -344 -361 0.95", "O 139 (InGaZn2) 2.48 -2.83 -3.11 -3.02 -3.23 0.93", "O 76 (In2GaZn) 2.55 1.93 -2.47 -2.46 -2.50 0.38", "O 74 (In4) 2.68 3.76 2.98 2.87 3.07 0.73", "O 154 (In2Zn2) 2.68 3.11 3.45 3.26 3.60 0.07", "O 120 (In2GaZn) 2.73 -1.59 -1.76 -1.68 -1.86 0.78", "Zn 56 (5 O) 2.76 -14.0 -11.7 -11.9 -12.1 0.76", "In 14 (5 O) 2.78 306 247 244 260 0.63", "Ga 34 (4 O) 2.91 14.7 12.5 12.7 13.0 0.41", "O 99 (InGaZn2, was InZn2) 3.06 4.27 2.60 -2.38 2.78 0.97", "Zn 53 (4 O) 3.18 17.1 12.5 12.6 12.7 0.38", "O 136 (In3Zn) 3.43 2.27 2.39 2.26 2.53 0.93", "O 89 (In2Zn2) 3.67 -3.34 -3.06 -2.94 -3.30 0.65", "In 20 (6 O) 3.71 -286 -321 -319 -337 0.67", "Zn 57 (4 O, was 5 O) 3.73 -25.8 -28.7 -29.2 -29.9 0.90", "O 90 (InGa2) 3.78 4.59 4.55 4.17 4.76 0.27", "O 156 (In2Zn2) 3.79 3.88 3.72 3.50 3.90 0.20", "O 160 (In3Zn) 3.87 3.38 3.37 3.10 3.63 0.59", "O 101 (In2Ga) 3.97 5.88 5.80 5.40 6.04 0.34"]}, "run_times": ["r²SCAN ground state, with core levels and field gradients, in VASP, 2 runs (168 to 169 atoms): 440 to 671 s each on 16 vCPUs (AMD EPYC, Intel Xeon).", "LAK ground state, with core levels and field gradients, in VASP (169 atoms): 638 s on 16 vCPUs (Intel Xeon).", "HSE06 ground state, with core levels and field gradients, in VASP (169 atoms): 3,407 s on 16 vCPUs (AMD EPYC)."]}